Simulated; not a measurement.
{"formula": "BaTiGeO5", "space_group": "C2/c", "property": "phonon spectrum", "method": {"name": "harmonic phonons by finite displacements in r²SCAN", "program": "Our DFT code for the forces and phonopy 4.13 for the interpolation, with our own scripts for the force constants and sums", "known_error": "In our tests of r²SCAN, 11 of 136 crystals with a measured structure had an imaginary mode, and in 7 crystals whose lowest mode was at 20i to 73i cm⁻¹, VASP's lay within 9 cm⁻¹ of it."}, "notes": ["The force constants are from frozen waves at 6 distinct wavevectors, on a superlattice that is at least 11 Å across.", "The LO–TO splitting is from Born charges and ε∞ found by perturbation theory in our DFT code with r²SCAN.", "The zone's boundary is listed only where a wave doubles the cell.", "The dispersion's lines are in the reciprocal axes of the conventional cell, and run from Γ up to the wave that doubles the primitive cell. A point with * is interpolated, which is least sure for the lowest branches, and can make a real mode imaginary. At ζ = 0 the longitudinal modes have their shift for that direction.", "A negative frequency is an imaginary one.", "Wavevectors q are in the reciprocal axes of the conventional cell. After ≡ comes the shortest equivalent one.", "The remaining notes are on the crystal's structure and ground state.", "In a wide-gap oxide of Ti, V, Nb, Ta, Mo or W, the gap in r²SCAN is typically 0 to 15% below the measured edge of absorption, by our tests."], "caution": "Some of these results are doubtful; see the notes after them.", "values": {"has_imaginary_modes": true, "most_imaginary_frequency_cm-1": -167, "most_imaginary_at": "Γ", "highest_frequency_cm-1": 848, "optical_frequencies_at_gamma_cm-1": [-167, 47, 82, 100, 121, 134, 141, 143, 151, 195, 201, 204, 216, 226, 247, 248, 254, 265, 272, 286, 321, 322, 331, 335, 341, 365, 377, 394, 401, 415, 416, 440, 450, 453, 482, 543, 626, 634, 658, 665, 678, 680, 761, 785, 841], "frequencies_at_zone_boundary_cm-1": {"q = (1/2, 1/2, 0)": [-163, 39, 60, 64, 98, 110, 111, 116, 140, 144, 153, 162, 178, 190, 200, 210, 222, 238, 247, 257, 272, 273, 289, 298, 321, 332, 340, 354, 373, 392, 401, 408, 410, 436, 442, 461, 475, 483, 560, 635, 652, 669, 670, 683, 747, 775, 785, 841], "q = (1, 0, 0) ≡ (0, 1, 0)": [-161, -48, 62, 73, 82, 103, 108, 126, 132, 139, 168, 173, 188, 203, 220, 222, 235, 239, 245, 248, 256, 267, 292, 299, 315, 322, 347, 349, 365, 380, 396, 414, 421, 422, 463, 464, 466, 493, 550, 626, 641, 674, 677, 690, 762, 770, 794, 835], "q = (1, 0, 1/2) ≡ (0, 1, 1/2)": [32, 32, 85, 85, 107, 107, 129, 129, 154, 154, 198, 198, 209, 209, 213, 213, 242, 242, 253, 253, 285, 285, 312, 312, 321, 321, 343, 343, 392, 392, 411, 411, 431, 431, 445, 445, 490, 490, 585, 585, 656, 656, 685, 685, 764, 764, 822, 822], "q = (1/2, 1/2, 1/2)": [35, 66, 91, 102, 112, 112, 114, 123, 137, 172, 175, 182, 192, 201, 217, 226, 238, 262, 263, 272, 274, 289, 290, 304, 327, 335, 356, 357, 365, 397, 412, 414, 420, 426, 435, 442, 492, 499, 585, 609, 644, 668, 674, 689, 752, 762, 814, 840], "q = (0, 0, 1/2)": [54, 54, 79, 79, 105, 105, 121, 121, 148, 148, 190, 190, 212, 212, 223, 223, 238, 238, 257, 257, 274, 274, 311, 311, 331, 331, 368, 368, 387, 387, 397, 397, 430, 430, 445, 445, 488, 488, 611, 611, 653, 653, 673, 673, 767, 767, 836, 836]}, "dispersion_cm-1": {"(ζ, 0, 0)": {"ζ = 0": [-167, 0, 0, 0, 47, 84, 100, 121, 134, 141, 144, 189, 201, 204, 216, 226, 245, 247, 254, 264, 272, 286, 310, 321, 331, 335, 339, 352, 365, 377, 401, 415, 416, 440, 442, 453, 476, 482, 543, 626, 658, 665, 676, 680, 761, 761, 785, 841], "ζ = 1/2*": [-162, 46, 48, 57, 83, 101, 116, 138, 140, 148, 149, 181, 185, 187, 195, 202, 222, 246, 255, 265, 279, 283, 286, 298, 318, 319, 336, 356, 372, 383, 392, 404, 411, 432, 436, 467, 473, 501, 548, 638, 656, 666, 672, 683, 762, 764, 781, 839], "ζ = 1": [-161, -48, 62, 73, 82, 103, 108, 126, 132, 139, 168, 173, 188, 203, 220, 222, 235, 239, 245, 248, 256, 267, 292, 299, 315, 322, 347, 349, 365, 380, 396, 414, 421, 422, 463, 464, 466, 493, 550, 626, 641, 674, 677, 690, 762, 770, 794, 835]}, "(0, ζ, 0)": {"ζ = 0": [-167, 0, 0, 0, 47, 82, 100, 121, 141, 142, 143, 151, 195, 204, 209, 216, 247, 248, 254, 262, 265, 272, 291, 321, 322, 335, 341, 365, 365, 394, 399, 415, 416, 434, 450, 453, 476, 482, 566, 626, 634, 665, 678, 680, 751, 785, 791, 841], "ζ = 1/2*": [-165, -40, 48, 66, 85, 108, 112, 114, 127, 139, 142, 168, 185, 195, 217, 221, 234, 235, 236, 267, 272, 282, 283, 315, 323, 327, 349, 356, 359, 380, 399, 412, 428, 437, 445, 459, 467, 490, 559, 625, 639, 669, 677, 685, 749, 781, 797, 839], "ζ = 1": [-161, -48, 62, 73, 82, 103, 108, 126, 132, 139, 168, 173, 188, 203, 220, 222, 235, 239, 245, 248, 256, 267, 292, 299, 315, 322, 347, 349, 365, 380, 396, 414, 421, 422, 463, 464, 466, 493, 550, 626, 641, 674, 677, 690, 762, 770, 794, 835]}, "(0, 0, ζ)": {"ζ = 0": [0, 0, 0, 47, 77, 100, 121, 132, 134, 141, 144, 179, 201, 204, 216, 223, 226, 247, 254, 258, 272, 286, 300, 321, 331, 335, 338, 365, 377, 393, 401, 415, 416, 437, 440, 453, 482, 543, 596, 626, 643, 658, 665, 680, 761, 785, 804, 841], "ζ = 1/12*": [-5, 16, 28, 52, 80, 100, 120, 134, 137, 140, 145, 181, 201, 205, 216, 223, 226, 247, 254, 259, 271, 286, 300, 320, 332, 336, 338, 365, 377, 393, 401, 416, 417, 437, 440, 453, 482, 540, 596, 626, 643, 658, 666, 679, 762, 783, 806, 842], "ζ = 1/4*": [24, 43, 66, 71, 96, 99, 113, 133, 140, 148, 167, 193, 200, 211, 217, 226, 227, 246, 253, 260, 261, 283, 302, 317, 332, 338, 344, 367, 374, 390, 397, 420, 424, 434, 436, 453, 485, 517, 601, 620, 646, 658, 668, 677, 763, 774, 818, 843], "ζ = 1/2": [54, 54, 79, 79, 105, 105, 121, 121, 148, 148, 190, 190, 212, 212, 223, 223, 238, 238, 257, 257, 274, 274, 311, 311, 331, 331, 368, 368, 387, 387, 397, 397, 430, 430, 445, 445, 488, 488, 611, 611, 653, 653, 673, 673, 767, 767, 836, 836]}}, "density_of_states": {"bin_width_cm-1": 50, "percent_of_modes": [2, 7, 10, 8, 10, 10, 8, 8, 10, 5, 2, 1, 3, 7, 0, 5, 3], "percent_imaginary": 0.9}, "mean_frequency_cm-1": null, "zero_point_energy_meV_per_atom": null, "vibrational_entropy_J_per_K_mol_atoms": null, "isochoric_heat_capacity_J_per_K_mol_atoms": null}, "structure": {"cell": {"a": 6.971, "b": 9.321, "c": 7.29, "beta": 113.1}, "sites": [["Ba", "4e", 0, 0.3322, 0.25], ["Ti", "4a", 0, 0, 0], ["Ge", "4e", 0, 0.6919, 0.25], ["O", "4e", 0, 0.0511, 0.25], ["O", "8f", 0.0903, 0.1993, 0.6025], ["O", "8f", 0.1985, 0.4225, 0.9094]], "relaxed_in": "r²SCAN", "starting_structure": "a calculated one from the Alexandria database"}, "ground_state": {"method": "r²SCAN", "program": "our DFT code", "energy_above_hull_meV_per_atom": 33, "magnetic_order": "none"}, "notes_on_the_results": {"notes": ["There are imaginary modes at 3 of the 6 wavevectors that were calculated. The lowest calculated mode is 167i cm⁻¹ at Γ. It has 73% of its kinetic energy on Ti and 24% on O, and moves the atoms mostly along c. Ti moves furthest. So the crystal would distort at 0 K, unless zero-point motion prevents it. Heat can make such a structure stable, which harmonic phonons can't show.", "The optical frequencies at Γ are without the shift of the longitudinal modes, which takes none above the highest.", "The sums over the modes don't count as values, since they need every mode to be real. With every imaginary mode, which is 0.9% of all, taken as a real one of the same size, the sums over the zone give a mean frequency of 354 cm⁻¹, a zero-point energy of 65.9 meV per atom, and at 298 K an entropy of 20.7 and a heat capacity of 19.1 J/(K·mol of atoms). The lowest gap in the spectrum runs from 695 to 745 cm⁻¹."]}, "run_times": {"this_property": ["Our DFT code, r²SCAN single point (16 atoms, 96 k-points): 19 s on 4 vCPUs (AMD EPYC).", "Our DFT code, r²SCAN single point, 122 runs: from 6 s (16 atoms, 96 k-points) to 29 s (32 atoms, 48 k-points) on 16 vCPUs (AMD EPYC), summing to 36 min.", "Our DFT code, r²SCAN DFPT permittivity and Born charges with their ground state (16 atoms, 45 k-points, further k-points of its own for the field's response): 18 s on 16 vCPUs (AMD EPYC).", "phonopy, phonon spectrum and thermal properties from given force constants (16 atoms): 5 s on 4 vCPUs (AMD EPYC).", "phonopy, phonon density of states from given force constants (16 atoms): 3 s on 4 vCPUs (AMD EPYC).", "phonopy, phonon dispersion from given force constants (16 atoms): 2 s on 4 vCPUs (AMD EPYC).", "Together these used 9.6 vCPU-hours."]}}